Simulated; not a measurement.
{"formula": "Ti3Rh2Pd", "space_group": "P4/mmm", "property": "relaxed structure and formation energy", "method": {"name": "r²SCAN", "program": "dft", "known_error": "On alloys and other crystals with few anions or none in our tests, it missed measured formation enthalpies by 0.05 eV per atom and volumes by 1.5% on average. Its competing phases and elements may have used any of our builds. Put on one zero, their energies agreed within 0.13 meV per atom in nine of ten, but about one magnetic run in fifty ended in another state."}, "notes": ["A learned potential took the relaxation's first steps, and DFT finished it. No distortion of lower symmetry was looked for, except any that an order of spins or orbitals brings, so the crystal may be unstable against one.", "The hull is built from a list of measured and predicted phases of these elements, in the same method. Most of those were relaxed by a learned potential and then loosely by DFT, which in a few left the potential's cell as it was.", "In our tests the cohesive energies of 22 transition metals missed by 0.4 eV per atom on average, and a compound carries its elements' errors in proportion.", "The states at the Fermi level are averaged over about 0.1 eV.", "A label such as Ti1 counts that element's sites, in the structure's order.", "The formation energy is relative to ω-Ti (lower in r²SCAN than its usual form), fcc Rh and fcc Pd (ferromagnetic in r²SCAN, unlike the real metal; the moments lower that metal by about 10 meV per Pd atom).", "Our list of phases has no other structure of this formula, so none was compared.", "r²SCAN can give a metal moments that are too large, or that the real one lacks, and can choose the wrong order."], "values": {"formation_energy_eV_per_atom": -0.711, "energy_above_hull_meV_per_atom": 24, "cohesive_energy_eV_per_atom": 5.55, "band_gap_eV": 0.0, "states_at_fermi_level_per_eV_per_atom": 0.8, "unenhanced_sommerfeld_coefficient_mJ_per_K2_per_mol_of_atoms": 1.89, "density_g_per_cm3": 8.37, "volume_Å3_per_atom": 15.08, "magnetic_order": "ferromagnetic", "kind_of_order_is_decided_in_this_method": true, "net_moment_μB_per_formula_unit": 1.7, "dimensions_of_bonding": 3, "is_polar": false, "nearest_neighbours_Å": {"Ti–Rh": 2.63, "Ti–Pd": 2.78}, "neighbours": {"Ti1": "8 Rh at 2.63 Å and 6 Ti (4 at 2.94 and 2 at 3.39 Å)", "Ti2": "4 Rh at 2.73 Å, 4 Pd at 2.78 Å and 5 Ti (4 at 2.94 and 1 at 3.39 Å)", "Rh": "8 Ti (4 at 2.63 and 4 at 2.73 Å) and 4 Rh at 2.94 Å", "Pd": "8 Ti at 2.78 Å and 4 Pd at 2.94 Å [cuboctahedron]"}, "shortest_distances_of_other_pairs_Å": {"Rh–Pd": 3.63}, "lowest_mixture_of_other_formulas": [{"formula": "TiRh", "space_group": "Cmcm", "share_of_atoms": 0.533, "formation_energy_eV_per_atom": -0.814, "structure_is_by_analogy": true}, {"formula": "Ti3Pd5", "space_group": "P4/mmm", "share_of_atoms": 0.267, "formation_energy_eV_per_atom": -0.63, "structure_is_from": "the Materials Project"}, {"formula": "Ti2Rh", "space_group": "I4/mmm", "share_of_atoms": 0.2, "formation_energy_eV_per_atom": -0.667, "structure_is_from": "the Materials Project"}], "energy_above_that_mixture_meV_per_atom": 24}, "structure": {"cell": {"a": 2.938, "c": 10.484}, "sites": [["Ti", "1a", 0, 0, 0], ["Ti", "2g", 0, 0, 0.3231], ["Rh", "2h", 0.5, 0.5, 0.1534], ["Pd", "1d", 0.5, 0.5, 0.5]], "relaxed_in": "r²SCAN", "before_relaxation": {"source": "a calculated one from the Alexandria database", "space_group": "P4/mmm", "cell": {"a": 2.941, "c": 10.595}, "sites": [["Ti", "1a", 0, 0, 0], ["Ti", "2g", 0, 0, 0.324], ["Rh", "2h", 0.5, 0.5, 0.1581], ["Pd", "1d", 0.5, 0.5, 0.5]]}}, "run_times": {"relaxation_and_ground_state": ["The learned potential PET-MAD, first guess at the structure, which DFT may not use (6 atoms): 17 s on 4 vCPUs (AMD EPYC).", "r²SCAN single point, 15 runs: from 7 s (6 atoms, 392 k-points, light settings) to 42 s (12 atoms, 216 k-points, spin-polarised, light settings) on 4 vCPUs (AMD EPYC), summing to 5.0 min.", "r²SCAN single point, 3 runs (spin-polarised): from 18 s (12 atoms, 576 k-points) to 50 s (24 atoms, 288 k-points) on 16 vCPUs (AMD EPYC), summing to 1.7 min.", "r²SCAN relaxation, 4 runs (spin-polarised): from 7 s (6 atoms, 400 k-points, 6 steps) to 92 s (24 atoms, 288 k-points, 6 steps) on 16 vCPUs (AMD EPYC), summing to 3.3 min.", "r²SCAN single point, 4 runs (12 atoms, spin-polarised, light settings): from 34 s (196 k-points) to 39 s (200 k-points) on 4 vCPUs (AMD EPYC), summing to 2.4 min.", "r²SCAN single point with band energies (6 atoms, 1,152 k-points, bands at 241 k-points, spin-polarised): 13 s on 16 vCPUs (AMD EPYC).", "Together these used 1.9 vCPU-hours."]}}